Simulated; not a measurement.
{"formula": "Ra3Tc2O9", "space_group": "R-3m", "property": "relaxed structure and formation energy", "method": {"name": "r²SCAN", "program": "dft", "known_error": "On oxides and halides in our tests, it missed measured formation enthalpies by 0.07 eV per atom and volumes by 1% on average."}, "notes": ["A learned potential took the relaxation's first steps, and DFT finished it. No distortion of lower symmetry was looked for, except any that an order of spins or orbitals brings, so the crystal may be unstable against one.", "The values with spin–orbit coupling rest on a further run, with no atom moved and the spins started along c. All the others leave it out.", "The hull is built from a list of measured and predicted phases of these elements, in the same method. Most of those were relaxed by a learned potential and then loosely by DFT, which in a few left the potential's cell as it was.", "In our tests the cohesive energies of 22 transition metals missed by 0.4 eV per atom on average, and a compound carries its elements' errors in proportion.", "The density takes Tc's mass number as 98.", "The states at the Fermi level are averaged over about 0.1 eV.", "A label such as Ra1 counts that element's sites, in the structure's order.", "The formation energy is relative to bcc Ra, hcp Tc and O₂ molecules.", "Our list of phases has no other structure of this formula, so none was compared.", "Nearly all the compounds of Ra from which the hull is built are copies of like elements' compounds, so a missing competing phase is likelier than usual.", "Without a U, r²SCAN can turn an insulating oxide or halide with moments into a metal.", "r²SCAN can give a metal moments that are too large, or that the real one lacks, and can choose the wrong order."], "caution": "Some of these results are doubtful; see the notes after them.", "structure": {"cell": {"a": 5.81, "c": 21.132}, "sites": [["Ra", "3a", 0, 0, 0], ["Ra", "6c", 0, 0, 0.2148], ["Tc", "6c", 0, 0, 0.392], ["O", "9e", 0.5, 0, 0], ["O", "18h", 0.1543, 0.8457, 0.5637]], "relaxed_in": "r²SCAN", "before_relaxation": {"source": "a guess, made by putting other elements into another crystal's structure, with its cell estimated from like compounds, by learned potentials and a fit to DFT's volumes", "space_group": "R-3m", "cell": {"a": 5.746, "c": 20.944}, "sites": [["Ra", "3a", 0, 0, 0], ["Ra", "6c", 0, 0, 0.2142], ["Tc", "6c", 0, 0, 0.3912], ["O", "9e", 0.5, 0, 0], ["O", "18h", 0.1586, 0.8414, 0.5636]]}}, "values": {"formation_energy_eV_per_atom": -2.293, "energy_above_hull_meV_per_atom": 0, "cohesive_energy_eV_per_atom": 5.33, "band_gap_eV": 0.0, "states_at_fermi_level_per_eV_per_atom": 0.31, "unenhanced_sommerfeld_coefficient_mJ_per_K2_per_mol_of_atoms": 0.73, "density_g_per_cm3": 8.21, "volume_Å3_per_atom": 14.71, "magnetic_order": "ferromagnetic", "kind_of_order_is_decided_in_this_method": true, "net_moment_μB_per_formula_unit": 2.0, "formation_energy_with_spin_orbit_eV_per_atom": -2.292, "band_gap_with_spin_orbit_eV": 0.0, "states_at_fermi_level_with_spin_orbit_per_eV_per_atom": 0.31, "dimensions_of_bonding": 3, "is_polar": false, "nearest_neighbours_Å": {"Tc–O": 1.81, "Ra–O": 2.83}, "neighbours": {"Ra1": "12 O (6 at 2.83 and 6 at 2.91 Å) [RaO₁₂ cuboctahedron]", "Ra2": "12 O (6 at 2.93, 3 at 2.97 and 3 at 3.01 Å) [RaO₁₂ anticuboctahedron]", "Tc": "6 O (3 at 1.81 and 3 at 2.09 Å) [TcO₆ octahedron, uneven bonds, angles 88 to 96°]", "O1": "2 Tc at 2.09 Å (180° apart) and 4 Ra (2 at 2.91 and 2 at 3.01 Å)", "O2": "1 Tc at 1.81 Å and 4 Ra (1 at 2.83, 2 at 2.93 and 1 at 2.97 Å)"}, "shortest_distances_of_other_pairs_Å": {"Ra–Tc": 3.58, "Ra–Ra": 3.92}, "lowest_mixture_of_other_formulas": [{"formula": "RaTcO4", "space_group": "I4_1/a", "share_of_atoms": 0.643, "formation_energy_eV_per_atom": -2.205, "structure_is_by_analogy": true}, {"formula": "Ra3TcO6", "space_group": "C2/m", "share_of_atoms": 0.357, "formation_energy_eV_per_atom": -2.379, "structure_is_by_analogy": true}], "energy_above_that_mixture_meV_per_atom": -26}, "notes_on_the_results": {"notes": ["Through its 12 O, Ra1 shares faces with 8 Ra and 6 Tc, and corners with 6 Ra. Through its 12 O, Ra2 shares faces with 7 Ra and 4 Tc, and corners with 9 Ra and 3 Tc. Through its 6 O, Tc shares faces with 7 Ra, and corners with 3 Ra and 3 Tc (Tc–O–Tc 180°).", "The relaxed crystal is itself among the listed phases, one built by analogy with a form of Ba₃Re₂O₉.", "Technetium and radium have no stable isotopes, so this crystal is radioactive.", "The Tc ions lie on a symmetry axis and, by a rough count from the net moment, may have their d level partly filled. Uniform strains that split it led to no clearly lower state, but no run started from a Jahn–Teller distortion that alternates from ion to ion. So r²SCAN could have missed a gap that needs such a distortion, or an order of the orbitals or charges."]}, "run_times": {"relaxation_and_ground_state": ["The learned potential PET-MAD, first guess at the structure, which DFT may not use (14 atoms): 13 s on 4 vCPUs (Intel Xeon).", "r²SCAN single point, 6 runs (14 atoms): from 11 s (196 k-points, light settings) to 1.8 min (196 k-points, spin-polarised, light settings) on 4 vCPUs (Intel Xeon), summing to 3.8 min.", "r²SCAN single point, 16 runs (spin-polarised): from 7 s (14 atoms, 108 k-points, light settings) to 39 min (56 atoms, 216 k-points) on 16 vCPUs, summing to 50 min.", "r²SCAN relaxation, 3 runs (spin-polarised): from 69 s (14 atoms, 196 k-points, 7 steps) to 7.8 min (56 atoms, 48 k-points, 7 steps) on 16 vCPUs, summing to 12 min.", "r²SCAN single point with band energies, 2 runs (14 atoms, 864 k-points, spin-polarised): 27 s (bands at 154 k-points) and 42 s (bands at 20 k-points) on 16 vCPUs.", "r²SCAN single point with density of states (14 atoms, 108 k-points, 864-point k-mesh for the density of states, spin-polarised): 10 s on 16 vCPUs (AMD EPYC).", "r²SCAN+SOC single point with density of states (14 atoms, 108 k-points, 864-point k-mesh for the density of states): 70 s on 16 vCPUs (AMD EPYC).", "Together these used 17 vCPU-hours."]}}